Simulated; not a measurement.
{"material": "Al0.67Sc0.33N with Y on 16.7% of the cation sites, stress-free", "series": ["Wurtzites with 8 Y on cation sites, in a cell of 48 formula units, stress-free: the host changes", "Al0.67Sc0.33N with 8 X on cation sites, in a cell of 48 formula units, stress-free: the element X changes", "Al0.67Sc0.33N with n Y on cation sites, in a cell of 48 formula units, stress-free: the number n changes"], "method": "Plane-wave PAW DFT in our DFT code, with static nuclei, in a neutral periodic cell of 48 formula units, Al24Sc16Y8N48. Structures were searched with the learned potential PET-MAD, which also proposed the steps, and relaxed on r²SCAN+rVV10's forces at the k-point (¼, ¼, ¼). Values in r²SCAN, PBEsol and LDA are each relaxed again in that functional, on its own lattice, and HSE06's are single points on the r²SCAN+rVV10 structures. Energies, gaps and charges are taken on four k-points that include Γ, after a search for lower electronic states, which also tries spin in the main method, and in the others if the gap is narrow. A gap is between the last filled and the first empty level there, a defect's included. The smooth cutoff is centred at 570 eV, or 510 eV in HSE06. The cell's size and c/a are free, and it keeps its hexagonal shape. The cations are in one fixed quasi-random arrangement. Coordinations are Hoppe's effective ones, with their weighted bond lengths. The dopants' and vacancies' sites aren't searched again in the reversed state, so it can differ in energy. Uniform reversal is a climbing elastic band on which the columns of atoms along c are held in step. The atoms are otherwise free. A barrier is its top over the starting state. That top wasn't tested for a second unstable direction, so a lower way may lie beside it. The polarisation is half the charge that a reversal moves along c, by Berry phases. Those phases, and the images' and the reversed state's energies, are at (¼, ¼, ¼). The steepest slope is the field along c at which the band's own path would run downhill throughout. Nothing is relaxed in a field, so it only estimates the intrinsic coercive field. Real films switch by nuclei and moving walls, at lower fields. The free path holds no atoms, and its barrier depends on the cell's size. It was searched with PET-MAD, on which its way between the saddles rests. The other methods have only the saddle that is highest in the main one.", "known_errors": ["The checks against measurements give mean differences, for r²SCAN+rVV10 unless another method is named. Our marks were set beforehand. A value's is in brackets, and changes between compositions or stresses have to be within 50% of their size, with 80% going the right way.", "The polarisation, against the remanent one of AlScN, AlBN, AlYN, AlGdN, GaScN and ZnMgO films: 7% off on 15 values (mark 10%); the changes are 37% off; 6 of 6 go the right way. This met our marks.", "The steepest slope of a uniform reversal's energy against its polarisation, in stress-free cells, against alloy films' coercive fields: 4.0 times as large on 9 values (mark 50%). This missed our marks. In clamped AlScN it's 6 times. Films switch by nuclei and moving walls.", "That slope's relative changes, against those of coercive fields: the changes are 39% off; 12 of 14 go the right way. This met our marks.", "Barriers have no measured values. Other dopants weren't checked, nor the effects of vacancies.", "VASP's r²SCAN+rVV10 differs by 1% on 6 barriers (of 228 meV per formula unit on average).", "In undoped crystals, on 24 barriers (of 409 meV per formula unit on average), the differences from the RPA are 3% for r²SCAN+rVV10, 4% for r²SCAN, 8% for PBEsol, 4% for LDA and 2% for HSE06.", "The free path is searched twice, the second time harder, and the lower sound one is kept. ", "Our DFT code warns that the Berry phases' mesh is coarse, but 2×2×4 k-points changed 7 polarisations by 0.2% at most.", "Another quasi-random arrangement of the dopants changed 12 uniform barriers by 4% on average, and 19 meV per formula unit at most."], "starting_state": {"r²SCAN+rVV10": {"a_A": 3.404, "c_A": 5.006, "c_over_a": 1.471, "mean_u": 0.4089, "least_and_most_buckling_of_a_column_A": [0.22, 0.64], "volume_per_cation_site_A3": 25.12, "by_element": {"Al": {"coordination": 3.9, "bond_A": 1.92, "bader_charge_e": 2.48}, "Sc": {"coordination": 4.0, "bond_A": 2.102, "bader_charge_e": 1.88}, "Y": {"coordination": 4.1, "bond_A": 2.233, "bader_charge_e": 1.97}, "N": {"coordination": 3.6, "bond_A": 1.994, "bader_charge_e": -2.2}}}, "gap_eV": {"r²SCAN+rVV10": 3.12, "HSE06": 3.97}}, "uniform_reversal": {"by the layered hexagonal structure": {"motion": "Each buckled layer flattens, and buckles the other way.", "barrier_meV_per_formula_unit": {"r²SCAN+rVV10": 89.4, "r²SCAN": 97.8, "PBEsol": 58.2, "LDA": 54.1, "HSE06": 85.6}, "polarisation_uC_per_cm2": {"r²SCAN+rVV10": 89.5, "r²SCAN": 91.5, "PBEsol": 85.8, "LDA": 84.2}, "steepest_slope_as_a_field_there_and_back_MV_per_cm": {"r²SCAN+rVV10": [11.4, 12.1], "r²SCAN": [12.2, 12.8], "PBEsol": [7.8, 8.4], "LDA": [7.5, 8.0]}, "reversed_state's_energy_meV_per_formula_unit": {"r²SCAN+rVV10": -0.7, "r²SCAN": -0.8, "PBEsol": -0.2, "LDA": 0.2}, "r²SCAN+rVV10": {"anions'_mean_travel_against_the_cations_A": 0.915, "effective_charge_of_an_anion_over_that_travel_e": -3.07, "images": {"charge_switched_uC_per_cm2": [0.0, 5.9, 13.6, 23.7, 38.4, 60.4, 91.8, 121.2, 141.8, 155.7, 165.5, 173.2, 179.0], "energy_meV_per_formula_unit": [0.0, 4.2, 16.4, 34.3, 56.5, 78.1, 88.3, 78.6, 57.4, 35.2, 16.6, 3.8, -0.7], "largest_force_left_eV_per_A": 0.04}}, "top": {"r²SCAN+rVV10": {"a_A": 3.536, "c_A": 4.483, "c_over_a": 1.268, "mean_u": 0.5022, "least_and_most_buckling_of_a_column_A": [-0.02, 0.01], "volume_per_cation_site_A3": 24.27, "by_element": {"Al": {"coordination": 4.1, "bond_A": 1.982, "bader_charge_e": 2.49}, "Sc": {"coordination": 4.8, "bond_A": 2.137, "bader_charge_e": 1.88}, "Y": {"coordination": 4.9, "bond_A": 2.253, "bader_charge_e": 1.96}, "N": {"coordination": 4.2, "bond_A": 2.06, "bader_charge_e": -2.2}}}, "gap_eV": {"r²SCAN+rVV10": 1.4, "HSE06": 2.13}}}}, "lowest_free_path_found": {"search": "PET-MAD relaxed 10 paths, towards 1 reversed state. The one that was kept, by its r²SCAN+rVV10 top, began as the route by the layered hexagonal structure, taken by single columns. It has 12 high summits in PET-MAD, of which r²SCAN+rVV10 refined 1.", "barrier_meV_per_formula_unit": {"r²SCAN+rVV10": 42.7, "r²SCAN": 41.6, "PBEsol": 38.9, "LDA": 38.5, "HSE06": 40.0}, "r²SCAN+rVV10": {"barrier_eV_per_cell": 2.05, "barrier_over_the_lowest_uniform_one": 0.48, "columns_at_the_top": {"under a fifth of the way": 14, "on their way": 1, "over four fifths of the way": 9}}, "top": {"r²SCAN+rVV10": {"a_A": 3.434, "c_A": 4.942, "c_over_a": 1.439, "mean_u": 0.4852, "least_and_most_buckling_of_a_column_A": [-0.59, 0.6], "volume_per_cation_site_A3": 25.24, "by_element": {"Al": {"coordination": 3.9, "bond_A": 1.916, "bader_charge_e": 2.48}, "Sc": {"coordination": 4.1, "bond_A": 2.112, "bader_charge_e": 1.88}, "Y": {"coordination": 4.3, "bond_A": 2.246, "bader_charge_e": 1.98}, "N": {"coordination": 3.6, "bond_A": 1.995, "bader_charge_e": -2.2}}}, "gap_eV": {"r²SCAN+rVV10": 2.32, "HSE06": 3.07}}}, "changes": {"from": "AlN with Sc on 33.3% of the cation sites, stress-free", "the barrier to uniform reversal by the layered hexagonal structure, in meV per formula unit": {"r²SCAN+rVV10": 7.6, "r²SCAN": 6.6, "PBEsol": 5.5, "LDA": 8.1, "HSE06": 5.3, "methods_agree_on_the_sign": "yes"}, "the barrier on the lowest free path found, in meV per formula unit": {"r²SCAN+rVV10": -17.3, "r²SCAN": -16.5, "HSE06": -16.9, "methods_agree_on_the_sign": "yes"}, "the polarisation that reverses by the layered hexagonal structure, in μC/cm²": {"r²SCAN+rVV10": -21.0, "r²SCAN": -19.8, "PBEsol": -22.6, "LDA": -24.4, "methods_agree_on_the_sign": "yes"}}, "r²SCAN+rVV10_structure_at_the_top_by_the_layered_hexagonal_structure": {"cell_A": [[10.609, 0.0, 0.0], [0.0, 12.25, 0.0], [0.0, 0.0, 8.966]], "fractional_positions": {"Al": "0.0005 0.0062 0.9816; 0.1646 0.2393 0.9799; 0.9983 0.1566 0.2156; 0.9957 0.0066 0.4726; 0.9945 0.1545 0.7378; 0.1611 0.9281 0.2275; 0.0033 0.5004 0.4719; 0.0012 0.6762 0.7308; 0.1582 0.9256 0.7267; 0.3377 0.1624 0.2231; 0.4989 0.4084 0.2341; 0.5101 0.2478 0.4689; 0.3385 0.4999 0.9812; 0.4947 0.7543 0.9819; 0.4973 0.9194 0.2165; 0.4921 0.7509 0.4706; 0.4942 0.9179 0.7376; 0.8409 0.2380 0.9891; 0.6692 0.1664 0.2167; 0.8326 0.2392 0.4631; 0.6727 0.1627 0.7384; 0.8344 0.9294 0.2194; 0.6615 0.4924 0.4662; 0.8425 0.9283 0.7358", "Sc": "0.1750 0.4081 0.2210; 0.0035 0.4986 0.9804; 0.1655 0.7623 0.9732; 0.1656 0.7629 0.4815; 0.3265 0.9981 0.9808; 0.5002 0.2483 0.9856; 0.3355 0.9953 0.4733; 0.3389 0.1607 0.7301; 0.5021 0.4061 0.7158; 0.3348 0.6726 0.2232; 0.3399 0.5037 0.4697; 0.3316 0.6741 0.7291; 0.6663 0.0017 0.9780; 0.8377 0.4019 0.2319; 0.8316 0.7657 0.9759; 0.6547 0.6726 0.2274", "Y": "0.1617 0.2368 0.4731; 0.1689 0.4162 0.7289; 0.9998 0.6724 0.2264; 0.6622 0.0075 0.4777; 0.8407 0.3998 0.7200; 0.6652 0.4941 0.9840; 0.8303 0.7585 0.4801; 0.6594 0.6707 0.7258", "N": "0.9984 0.0005 0.2224; 0.1675 0.2307 0.2148; 0.9797 0.1570 0.4705; 0.1607 0.4224 0.4702; 0.0012 0.0016 0.7346; 0.1522 0.2306 0.7404; 0.0011 0.1633 0.9867; 0.1801 0.4102 0.9843; 0.0041 0.4929 0.2254; 0.1740 0.7731 0.2278; 0.0061 0.6581 0.4865; 0.1518 0.9350 0.4763; 0.9999 0.5207 0.7287; 0.1558 0.7663 0.7276; 0.9988 0.6727 0.9718; 0.1521 0.9294 0.9804; 0.3332 0.0020 0.2264; 0.5007 0.2455 0.2278; 0.3583 0.1655 0.4741; 0.5073 0.4050 0.4692; 0.3301 0.9896 0.7295; 0.5167 0.2365 0.7285; 0.3266 0.1681 0.9807; 0.4834 0.4140 0.9836; 0.3473 0.4962 0.2283; 0.4945 0.7656 0.2214; 0.3370 0.6757 0.4762; 0.4939 0.9011 0.4750; 0.3461 0.5061 0.7263; 0.4892 0.7674 0.7344; 0.3384 0.6628 0.9791; 0.4954 0.9094 0.9822; 0.6626 0.0032 0.2206; 0.8369 0.2299 0.2237; 0.6696 0.1866 0.4686; 0.8430 0.4083 0.4677; 0.6624 0.0004 0.7371; 0.8356 0.2185 0.7320; 0.6787 0.1718 0.9885; 0.8467 0.3946 0.9835; 0.6593 0.4886 0.2401; 0.8201 0.7728 0.2224; 0.6422 0.6574 0.4675; 0.8475 0.9327 0.4803; 0.6646 0.4911 0.7137; 0.8466 0.7689 0.7359; 0.6541 0.6785 0.9833; 0.8443 0.9344 0.9778"}}, "run_times": ["one route's r²SCAN+rVV10 relaxations and elastic bands in our DFT code, with starts and steps from PET-MAD (96 atoms): 1,002 s on 8 vCPUs (Intel Xeon).", "a search for paths with PET-MAD, and its r²SCAN+rVV10 saddles in our DFT code, 2 runs (96 atoms): 1,808 to 4,483 s each on 16 vCPUs (AMD EPYC, Intel Xeon).", "r²SCAN+rVV10 single points in our DFT code, with a search for lower electronic states and Bader charges (96 atoms): 4,049 s on 8 vCPUs (Intel Xeon).", "the phases, bands and saddle relaxed again in r²SCAN, in our DFT code, with steps from PET-MAD (96 atoms): 772 s on 8 vCPUs (Intel Xeon).", "r²SCAN single points in our DFT code, with a search for lower electronic states (96 atoms): 597 s on 8 vCPUs (Intel Xeon).", "the phases, bands and saddle relaxed again in PBEsol, in our DFT code, with steps from PET-MAD (96 atoms): 534 s on 8 vCPUs (Intel Xeon).", "PBEsol single points in our DFT code, with a search for lower electronic states (96 atoms): 234 s on 8 vCPUs (Intel Xeon).", "the phases, bands and saddle relaxed again in LDA, in our DFT code, with steps from PET-MAD (96 atoms): 562 s on 8 vCPUs (Intel Xeon).", "LDA single points in our DFT code, with a search for lower electronic states (96 atoms): 418 s on 8 vCPUs (Intel Xeon).", "HSE06 single points in our DFT code, with a search for lower electronic states (96 atoms): 2,684 s on 16 vCPUs (AMD EPYC).", "r²SCAN+rVV10 single points in our DFT code, with a search for lower electronic states and Berry phases (96 atoms): 784 s on 8 vCPUs (Intel Xeon).", "r²SCAN single points in our DFT code, with a search for lower electronic states and Berry phases (96 atoms): 446 s on 8 vCPUs (AMD EPYC).", "PBEsol single points in our DFT code, with a search for lower electronic states and Berry phases (96 atoms): 145 s on 8 vCPUs (Intel Xeon).", "LDA single points in our DFT code, with a search for lower electronic states and Berry phases (96 atoms): 96 s on 8 vCPUs (AMD EPYC)."]}